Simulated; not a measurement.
{"formula": "Zr3CoNi", "space_group": "C2/m", "property": "plasma frequency and Fermi velocity", "method": {"name": "r²SCAN", "program": "The DFT code and BoltzTraP2 26.3.1", "known_error": "In our tests on 28 metals, its plasma frequencies missed the measured ones by 13% in the median and were mostly too high, most of all in the magnets Fe and FeSn, at 1.7 and 2.6 times the measured."}, "notes": ["BoltzTraP2 interpolated the bands from 846 irreducible k-points. The sums over the Fermi surface are at 300 K, without spin–orbit coupling. The plasma frequency is Drude's, unscreened. All electrons are taken to have one mean free path λ, which isn't calculated. Correlations that make electrons heavier are left out.", "The remaining notes are on the crystal's structure and ground state.", "r²SCAN puts the magnetic metals Cr, Fe and Co too low in energy beside many of their compounds, so one that has been made can seem unstable, most of all where that element is among its competing phases."], "caution": "The crystal's structure or ground state is in some doubt; see the notes after the results.", "structure": {"cell": {"a": 9.143, "b": 5.551, "c": 7.769, "beta": 115.55}, "sites": [["Zr", "4i", 0.0065, 0, 0.2586], ["Zr", "4i", 0.3013, 0, 0.1357], ["Zr", "4i", 0.3027, 0, 0.6706], ["Co", "4g", 0, 0.2667, 0], ["Ni", "4h", 0, 0.2932, 0.5]], "relaxed_in": "r²SCAN", "starting_structure": "a calculated one from the Alexandria database"}, "values": {"plasma_frequency_eV": 2.7, "rms_fermi_velocity_1e5_m_per_s": 2.48, "resistivity_times_mean_free_path_1e-16_ohm_m2": 17.7, "lowest_plasma_frequency_eV": 2.47, "highest_plasma_frequency_eV": 2.9, "resistivity_times_mean_free_path_along_best_axis_1e-16_ohm_m2": 16.0, "resistivity_times_mean_free_path_along_worst_axis_1e-16_ohm_m2": 20.7}, "ground_state": {"method": "r²SCAN", "program": "dft", "energy_above_hull_meV_per_atom": 120, "magnetic_order": "none"}, "notes_on_the_results": {"notes": ["The plasma frequency is 2.90 eV along b, 2.72 along a and 2.47 normal to the ab plane, with a root mean square of 2.70. On their own k-mesh, these sums have 0.81 states per eV and atom at the Fermi level.", "The resistivity times λ is 16.0 × 10⁻¹⁶ Ω m² along b, 17.2 at 4° from a and 20.7 at 4° from the normal to the ab plane, with a harmonic mean of 17.7.", "The remaining notes are on the crystal's structure and ground state.", "Started from a learned potential's guess instead, DFT relaxes the crystal into another form, with space group C2/m and 18.07 Å³ per atom, which is 7 meV per atom lower, and which the energy above the hull doesn't count."]}, "run_times": {"this_property": ["r²SCAN single point with band energies, 5 runs (10 atoms, 288 k-points): from 25 s (bands at 116 k-points) to 50 s (bands at 846 k-points) on 16 vCPUs (Intel Xeon), summing to 3.2 min.", "BoltzTraP2, band interpolation and Boltzmann transport, 3 runs (10 atoms, 10 bands): from 6 s (116 irreducible k-points) to 11 s (846 irreducible k-points) on 4 vCPUs (AMD EPYC), summing to 24 s.", "Together these used 53 vCPU-minutes."]}}